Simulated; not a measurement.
{"material": "amorphous SiO₂/largely crystalline HfO₂ with an oxide layer of 75% W and 25% Pb", "family": "dipole layers between amorphous silica and largely crystalline hafnia", "design": {"dopant": "Pb", "codopant": "W", "share": 75}, "added_cations_1e14_per_cm2": {"Pb": 1.81, "W": 5.44}, "method": "Learned potentials made this structure. NEP89 quenched the two films, and PET-MAD relaxed them, and then, with every mass set to 25 u, melted the middle of the stack at 5000 K, held it at 3200 K for 4.5 ps, cooled it to 1400 K in 9 ps and then to 100 K, and relaxed it. r²SCAN at 500 eV (PAW, Γ point, dipole correction) then relaxed it for up to 12 steps, towards 0.12 eV/Å. Atoms tagged 0 stayed where the potentials put them, and those tagged 2 moved as one body. The undoped stacks' and crystalline oxides' values were calculated beforehand in the DFT code, with the same PAW files. A threshold shift is the vacuum step of a blank, which is the same stack with a layer of HfO₂, less this stack's.", "check_against_measurements": "This method missed its check: for six elements, differences between mean shifts were 0.32 V off, where 0.25 was allowed and predicting no change gives 0.44. That supports a large change's direction, and not its size. The other quantities are unchecked. No measured shift was compared for Pb. No measured shift was compared for W.", "limits": "There is no silicon channel, gate metal or fixed charge, and the layer was put at the interface by hand. The potentials have no explicit long-range electrostatics. PET-MAD's energies favour large dipoles more than r²SCAN's do, so it probably exaggerates differences between layers. The slab's free faces can set its gap. The melt's height is fixed by an assumed volume for each oxide, which the added thickness mostly repeats.", "note": "This is one small glass. Its step scatters from glass to glass by 0.6 to 1.2 V, depending on the layer, so only the mean of many is a prediction. A state's shares are as the DFT code divides it among the atoms, and another division would give other shares.", "zero_of_the_shifts": "The blank only adds HfO₂ to HfO₂, which should shift nothing, yet its vacuum step lies 0.26 ± 0.05 V from that of the stack with no layer, for an unknown cause. So the zero of these shifts is unsure by about that much, and those from the blank were mostly more negative than the measured ones.", "threshold_shift_of_all_cells_V": {"mean": -0.523, "standard_error": 0.065, "cells": 128, "mean_from_the_stack_with_no_layer": -0.258}, "r2SCAN": {"vacuum_step_hafnia_less_silica_eV": -0.71, "slab_gap_eV": 2.479, "highest_filled_state_shares": {"O": 0.96, "Si": 0.0, "Hf": 0.04, "Pb": 0.0, "W": 0.0}, "lowest_empty_state_shares": {"O": 0.38, "Si": 0.0, "Hf": 0.08, "Pb": 0.0, "W": 0.53}, "threshold_shift_V": -0.713, "largest_force_left_eV_per_angstrom": 0.08, "dopants": {"Pb": {"effective_coordination_number": 4.25, "oxygen_bond_angstrom": 2.407, "share_of_its_oxygens_on_Si": 0.0, "share_of_its_oxygens_on_Hf": 0.6}, "W": {"effective_coordination_number": 4.46, "oxygen_bond_angstrom": 1.828, "share_of_its_oxygens_on_Si": 0.18, "share_of_its_oxygens_on_Hf": 0.57}}, "Si_O_Si_bridges": 44, "oxygens_on_one_Si": 8, "O_O_bonds": 0}, "structure_from_the_learned_potentials": {"cell_angstrom": [10.5, 10.5, 31.0], "elements": "O O Si O O O O O O Si Si O Si Si Si O O O Si O O O Si O O O Si Si O O Si O O O Si O Si O O Si O O O O O Si O Si O Si Si O O Si Si Si O O O O O Si O O O O Si Si O O O O Hf Hf O Hf O O Hf O Hf O O Hf Hf O Hf O Hf O O O O O O Hf O O O O O Hf O Hf O O Hf Hf O O Hf O O O O O O O O O Hf O O O O Hf O O Hf Hf Hf O O Hf O Hf Hf O O O O O Hf O O O O O O O Pb O O O W W O O O O O O W O W W O W O O Pb O", "tags": "1000010001111101010001000001111010010001110111011001110010010001001010101112121211112221212222111111221111212121222121221211221211112222222211221111111111111111111111111111", "positions_angstrom": [[5.342, 4.335, 10.427], [2.27, 1.735, 8.64], [4.449, 5.534, 6.443], [8.019, 7.15, 5.45], [8.524, 3.012, 6.675], [1.66, 7.035, 10.894], [5.318, 6.712, 5.702], [0.569, 9.319, 8.89], [6.514, 10.289, 7.94], [2.764, 0.751, 9.853], [9.154, 9.501, 12.608], [5.97, 8.583, 10.092], [0.263, 1.302, 11.693], [3.263, 10.487, 14.623], [6.81, 8.898, 8.758], [10.257, 2.69, 11.073], [5.598, 1.404, 6.077], [8.337, 9.044, 9.358], [6.651, 0.181, 6.342], [6.735, 7.722, 7.648], [9.37, 0.597, 8.094], [4.212, 9.377, 15.385], [8.494, 4.187, 7.787], [1.124, 5.967, 8.566], [9.398, 8.479, 7.141], [2.342, 7.92, 7.419], [1.857, 1.486, 7.053], [9.346, 3.831, 10.438], [4.055, 1.204, 10.713], [9.519, 0.251, 11.657], [6.319, 3.878, 11.655], [7.057, 4.287, 8.488], [3.715, 5.89, 12.509], [2.818, 5.676, 6.349], [5.484, 4.293, 8.832], [0.605, 1.605, 13.247], [4.62, 2.615, 6.575], [8.17, 0.663, 5.906], [8.886, 5.684, 7.371], [6.329, 8.82, 11.669], [1.537, 0.681, 10.919], [5.559, 7.688, 12.511], [1.88, 10.378, 6.821], [2.04, 9.514, 13.99], [9.903, 5.372, 10.566], [0.926, 5.766, 10.13], [4.791, 5.529, 8.038], [2.215, 5.952, 12.03], [5.77, 2.467, 12.248], [1.972, 9.331, 8.054], [1.638, 6.504, 7.099], [7.844, 3.776, 11.081], [0.016, 1.712, 15.932], [5.127, 6.282, 13.184], [9.27, 1.555, 6.771], [6.573, 7.714, 6.028], [7.892, 8.669, 12.058], [0.367, 1.914, 6.494], [4.869, 4.063, 5.843], [5.921, 10.336, 12.022], [4.868, 2.918, 8.177], [9.285, 6.987, 6.489], [3.149, 9.836, 9.046], [6.177, 5.059, 12.799], [9.59, 3.572, 8.815], [6.321, 9.27, 5.556], [4.902, 1.088, 12.1], [9.541, 9.507, 8.397], [3.962, 0.763, 13.377], [3.066, 2.214, 6.255], [1.821, 4.688, 11.056], [0.346, 6.641, 6.097], [3.794, 1.136, 19.933], [8.509, 5.94, 20.94], [10.315, 0.571, 21.839], [3.265, 0.703, 24.012], [8.231, 3.081, 20.957], [8.515, 9.794, 23.534], [3.831, 7.92, 19.534], [6.764, 7.389, 25.547], [10.034, 2.333, 20.285], [9.72, 4.262, 16.19], [8.221, 7.909, 21.059], [5.014, 4.721, 21.334], [10.265, 5.95, 24.024], [3.261, 4.576, 25.497], [8.518, 3.286, 25.12], [4.342, 4.968, 17.602], [5.016, 8.537, 25.118], [6.945, 0.404, 21.799], [1.516, 7.066, 23.731], [5.014, 1.821, 23.727], [5.016, 7.068, 23.729], [3.263, 9.826, 25.48], [2.416, 8.227, 20.838], [4.071, 7.603, 16.162], [10.451, 9.1, 20.174], [5.921, 1.438, 19.235], [6.843, 5.085, 16.825], [9.834, 4.527, 19.826], [10.264, 7.388, 25.546], [3.265, 5.949, 24.024], [1.93, 0.457, 19.536], [0.104, 4.633, 17.9], [3.199, 0.625, 21.783], [10.441, 8.541, 12.727], [6.764, 5.953, 24.021], [1.484, 1.224, 17.233], [10.269, 2.136, 25.54], [6.771, 5.609, 21.862], [8.515, 8.54, 25.119], [1.034, 9.866, 17.113], [8.52, 4.545, 23.541], [1.519, 1.82, 23.722], [1.511, 9.792, 23.533], [3.226, 5.521, 21.886], [6.767, 9.832, 25.49], [9.127, 8.92, 17.484], [5.02, 9.793, 23.535], [10.27, 4.578, 25.498], [1.572, 9.946, 21.324], [3.265, 2.133, 25.547], [0.206, 2.437, 18.471], [5.648, 2.724, 21.573], [5.011, 4.542, 23.541], [5.014, 3.285, 25.122], [5.407, 7.429, 17.775], [6.766, 4.579, 25.492], [0.547, 8.425, 18.316], [8.776, 9.737, 21.341], [1.382, 4.858, 21.355], [3.738, 3.365, 20.12], [8.514, 7.069, 23.73], [10.267, 0.701, 24.014], [6.765, 2.139, 25.543], [1.515, 8.536, 25.118], [6.765, 0.703, 24.015], [3.268, 7.386, 25.55], [10.264, 9.83, 25.489], [8.516, 1.82, 23.727], [9.066, 3.502, 13.747], [1.072, 2.966, 21.283], [1.518, 3.285, 25.12], [1.515, 4.541, 23.539], [7.22, 10.435, 16.417], [1.234, 6.355, 13.282], [7.376, 7.904, 15.502], [2.702, 1.054, 15.65], [6.231, 4.239, 19.455], [4.544, 9.772, 19.502], [8.273, 5.387, 14.916], [1.373, 3.966, 14.414], [1.86, 3.861, 17.088], [3.33, 2.067, 18.073], [1.044, 7.959, 14.195], [6.262, 5.689, 18.36], [0.082, 6.584, 17.903], [10.143, 7.981, 15.268], [2.25, 7.306, 15.413], [10.32, 6.003, 21.89], [8.834, 10.015, 14.146], [8.507, 0.743, 19.896], [0.051, 2.882, 14.526], [7.775, 6.385, 19.036], [3.144, 3.935, 18.371], [6.919, 1.867, 20.685], [1.964, 5.047, 19.319], [8.401, 9.246, 15.817], [4.904, 6.269, 19.946], [4.944, 6.467, 14.769], [6.805, 9.65, 18.546], [2.691, 7.85, 17.956]]}, "structure_after_r2SCAN": {"cell_angstrom": [10.5, 10.5, 31.0], "elements": "O O Si O O O O O O Si Si O Si Si Si O O O Si O O O Si O O O Si Si O O Si O O O Si O Si O O Si O O O O O Si O Si O Si Si O O Si Si Si O O O O O Si O O O O Si Si O O O O Hf Hf O Hf O O Hf O Hf O O Hf Hf O Hf O Hf O O O O O O Hf O O O O O Hf O Hf O O Hf Hf O O Hf O O O O O O O O O Hf O O O O Hf O O Hf Hf Hf O O Hf O Hf Hf O O O O O Hf O O O O O O O Pb O O O W W O O O O O O W O W W O W O O Pb O", "tags": "1000010001111101010001000001111010010001110111011001110010010001001010101112121211112221212222111111221111212121222121221211221211112222222211221111111111111111111111111111", "positions_angstrom": [[5.391, 4.372, 10.428], [2.27, 1.735, 8.64], [4.449, 5.534, 6.443], [8.019, 7.15, 5.45], [8.524, 3.012, 6.675], [1.765, 7.098, 10.852], [5.318, 6.712, 5.702], [0.569, 9.319, 8.89], [6.514, 10.289, 7.94], [2.839, 0.766, 9.843], [9.342, 9.532, 12.572], [6.03, 8.54, 10.118], [0.366, 1.342, 11.7], [3.576, 10.541, 14.592], [6.81, 8.898, 8.758], [10.372, 2.738, 11.082], [5.598, 1.404, 6.077], [8.338, 9.051, 9.348], [6.651, 0.181, 6.342], [6.735, 7.722, 7.648], [9.37, 0.597, 8.094], [4.507, 9.421, 15.354], [8.494, 4.187, 7.787], [1.124, 5.967, 8.566], [9.398, 8.479, 7.141], [2.342, 7.92, 7.419], [1.857, 1.486, 7.053], [9.437, 3.856, 10.436], [4.189, 1.188, 10.638], [9.635, 0.28, 11.594], [6.416, 3.939, 11.626], [7.057, 4.287, 8.488], [3.915, 6.073, 12.418], [2.818, 5.676, 6.349], [5.484, 4.293, 8.832], [0.655, 1.576, 13.272], [4.62, 2.615, 6.575], [8.17, 0.663, 5.906], [8.886, 5.684, 7.371], [6.531, 8.858, 11.65], [1.663, 0.738, 10.958], [5.786, 7.8, 12.603], [1.88, 10.378, 6.821], [2.303, 9.624, 13.99], [10.027, 5.378, 10.592], [1.034, 5.8, 10.144], [4.791, 5.529, 8.038], [2.401, 6.051, 11.983], [5.894, 2.512, 12.181], [1.972, 9.331, 8.054], [1.638, 6.504, 7.099], [7.941, 3.833, 11.072], [0.405, 1.737, 15.985], [5.312, 6.365, 13.176], [9.27, 1.555, 6.771], [6.573, 7.714, 6.028], [8.102, 8.668, 12.008], [0.367, 1.914, 6.494], [4.869, 4.063, 5.843], [6.188, 10.413, 11.886], [4.868, 2.918, 8.177], [9.285, 6.987, 6.489], [3.149, 9.836, 9.046], [6.319, 5.125, 12.761], [9.59, 3.572, 8.815], [6.321, 9.27, 5.556], [5.098, 1.106, 11.991], [9.541, 9.507, 8.397], [4.225, 0.737, 13.288], [3.066, 2.214, 6.255], [1.995, 4.763, 11.048], [0.346, 6.641, 6.097], [4.347, 1.324, 19.9], [9.098, 6.021, 20.877], [10.916, 0.629, 21.832], [3.916, 0.757, 23.995], [8.708, 3.138, 21.055], [9.166, 9.849, 23.517], [4.321, 8.032, 19.5], [7.415, 7.444, 25.53], [10.515, 2.488, 20.223], [10.069, 4.304, 16.15], [8.899, 7.992, 21.051], [5.635, 4.816, 21.301], [10.916, 6.005, 24.007], [3.912, 4.631, 25.48], [9.169, 3.34, 25.103], [4.788, 5.154, 17.611], [5.667, 8.592, 25.101], [7.523, 0.444, 21.788], [2.167, 7.121, 23.714], [5.664, 1.876, 23.71], [5.666, 7.123, 23.712], [3.914, 9.881, 25.463], [2.996, 8.34, 20.876], [4.372, 7.67, 16.18], [11.046, 9.227, 20.105], [6.495, 1.492, 19.188], [7.304, 5.244, 16.81], [10.096, 4.548, 19.644], [10.914, 7.443, 25.529], [3.916, 6.004, 24.007], [2.488, 0.648, 19.532], [0.516, 4.722, 17.817], [3.819, 0.737, 21.742], [10.68, 8.647, 12.728], [7.415, 6.007, 24.004], [1.977, 1.312, 17.216], [10.92, 2.19, 25.523], [7.39, 5.69, 21.832], [9.166, 8.595, 25.102], [1.592, 9.952, 17.113], [9.171, 4.599, 23.524], [2.17, 1.875, 23.705], [2.161, 9.847, 23.516], [3.884, 5.626, 21.888], [7.418, 9.887, 25.473], [9.578, 9.079, 17.443], [5.671, 9.848, 23.517], [10.921, 4.633, 25.481], [2.176, 10.084, 21.284], [3.916, 2.187, 25.53], [0.796, 2.593, 18.443], [6.083, 2.735, 21.463], [5.661, 4.597, 23.524], [5.665, 3.34, 25.105], [5.82, 7.579, 17.741], [7.416, 4.634, 25.475], [0.951, 8.512, 18.245], [9.382, 9.836, 21.318], [2.062, 4.918, 21.396], [4.192, 3.549, 20.074], [9.164, 7.124, 23.712], [10.918, 0.756, 23.997], [7.416, 2.193, 25.526], [2.166, 8.591, 25.101], [7.416, 0.758, 23.998], [3.918, 7.441, 25.533], [10.915, 9.885, 25.472], [9.167, 1.875, 23.71], [9.147, 3.426, 13.881], [1.527, 3.082, 21.257], [2.169, 3.34, 25.103], [2.166, 4.596, 23.522], [7.518, 10.466, 16.478], [1.481, 6.448, 13.278], [7.733, 7.928, 15.584], [3.12, 1.186, 15.59], [6.737, 4.386, 19.416], [4.997, 9.901, 19.403], [8.594, 5.456, 14.871], [1.504, 3.971, 14.243], [2.334, 4.096, 16.982], [3.816, 2.246, 18.009], [1.326, 8.068, 14.176], [6.731, 5.864, 18.352], [0.471, 6.662, 17.862], [10.444, 8.111, 15.27], [2.533, 7.436, 15.4], [10.942, 5.995, 21.811], [8.987, 10.048, 14.102], [9.079, 0.875, 19.881], [0.219, 2.89, 14.57], [8.222, 6.585, 19.023], [3.569, 4.089, 18.311], [7.455, 1.905, 20.682], [2.36, 5.135, 19.308], [8.712, 9.322, 15.817], [5.46, 6.432, 19.962], [5.149, 6.486, 14.768], [7.24, 9.678, 18.614], [3.103, 7.873, 17.97]]}, "run_times": ["melt and quench of 2 cells with the learned potential PET-MAD, 64 runs (172 atoms): 2,232 to 5,396 s each on 4 vCPUs (AMD EPYC, Intel Xeon).", "r²SCAN relaxation, 128 runs (172 atoms): 120 to 1,000 s each on 16 vCPUs (AMD EPYC, Intel Xeon).", "HSE06 single point, 4 runs (172 atoms): 479 to 562 s each on 16 vCPUs (AMD EPYC)."]}